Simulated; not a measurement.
{"formula": "Sr2NiPdAl4", "space_group": "Amm2", "property": "electric field gradients and quadrupole couplings", "method": {"name": "r²SCAN", "program": "our DFT code", "known_error": "In our tests on 74 crystals, 83 quadrupole couplings of various elements lay typically 10% from the measured ones, and within 25% four times in five, though small ones can be far off."}, "notes": ["The gradients are for atoms at rest. Vzz is the tensor's principal value of largest size. A coupling is the size of eQVzz/h, for the isotope's tabulated quadrupole moment Q (Stone, IAEA, INDC(NDS)-0833, 2021). A site's number counts its element's sites in the structure's order.", "The gradient at Pd is what is left of large parts that cancel. In our repeats of gradients over 0.3 × 10²¹ V/m² that passed our other checks, our DFT code's and VASP's sizes differed by over a quarter at 3 of 36 sites of Pd and 12 of 55 of Pt.", "The gradient at Ni is less sure than the known error says. In our repeats of gradients over 0.3 × 10²¹ V/m² that passed our other checks, our DFT code's and VASP's sizes differed by over a quarter at 17 of 48 sites of Ni and 12 of 44 of Ir, against 4% of all others."], "caution": "Some of these results are doubtful; see the notes after them.", "structure": {"cell": {"a": 7.307, "b": 4.172, "c": 11.383}, "sites": [["Sr", "2a", 0, 0, 0], ["Sr", "2b", 0.5, 0, 0.088], ["Ni", "2a", 0, 0, 0.2657], ["Pd", "2b", 0.5, 0, 0.8193], ["Al", "4c", 0.1788, 0, 0.7262], ["Al", "4c", 0.301, 0, 0.3577]], "relaxed_in": "r²SCAN", "starting_structure": "a calculated one from the Open Quantum Materials Database"}, "values": {"sites": {"Sr1": {"Vzz_1e21_V_per_m2": 6.98, "asymmetry": 0.96, "isotope": "87Sr", "quadrupole_coupling_size_MHz": 51.5, "highest_NQR_line_MHz": 7.9}, "Sr2": {"Vzz_1e21_V_per_m2": -6.3, "asymmetry": 0.87, "isotope": "87Sr", "quadrupole_coupling_size_MHz": 46.5, "highest_NQR_line_MHz": 7.24}, "Ni": {"Vzz_1e21_V_per_m2": -2.63, "asymmetry": 0.84, "isotope": "61Ni", "quadrupole_coupling_size_MHz": 10.3, "highest_NQR_line_MHz": 5.73}, "Pd": {"Vzz_1e21_V_per_m2": 8.5, "asymmetry": 0.15, "isotope": "105Pd", "quadrupole_coupling_size_MHz": 136, "highest_NQR_line_MHz": 40.5}, "Al1": {"Vzz_1e21_V_per_m2": 2.95, "asymmetry": 0.2, "Vzz_axis": "at 77° to its shortest bond (to Ni)", "isotope": "27Al", "quadrupole_coupling_size_MHz": 10.4, "highest_NQR_line_MHz": 3.11}, "Al2": {"Vzz_1e21_V_per_m2": 2.61, "asymmetry": 0.17, "Vzz_axis": "at 75° to its shortest bond (to Ni)", "isotope": "27Al", "quadrupole_coupling_size_MHz": 9.25, "highest_NQR_line_MHz": 2.76}}}, "ground_state": {"method": "r²SCAN", "program": "our DFT code", "energy_above_hull_meV_per_atom": 10, "magnetic_order": "none"}, "notes_on_the_results": {"notes": ["By Löwdin's projections, Al1's p orbital along the axis of Vzz holds 0.74 electrons, and the two across it 0.81 each on average; Al2's p orbital along the axis of Vzz holds 0.73 electrons, and the two across it 0.77 each on average. These counts move charge from anions to cations, so they compare only between sites with like neighbours, and to about 0.03 electron. In our tests an imbalance of under 0.2 electron followed the gradient poorly.", "At Sr1, Sr2, Ni and Pd, a coarser mesh of k-points may change the gradient by up to a quarter, or by 0.04 × 10²¹ V/m² where it is small.", "Where the asymmetry is near 1, Vzz's sign and axis say little."]}, "run_times": {"this_property": ["Our DFT code, r²SCAN single point with electric field gradients, 2 runs (8 atoms): 16 s (1,080 k-points) and 26 s (2,240 k-points) on 16 vCPUs (AMD EPYC).", "Our DFT code, r²SCAN single point (8 atoms, 540 k-points): 27 s on 4 vCPUs (AMD EPYC).", "Together these used 13 vCPU-minutes."]}}